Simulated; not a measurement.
{"formula": "CaCr(CO3)2", "space_group": "P-1", "property": "magnetic ground state among collinear orders", "method": {"name": "r²SCAN+U (U = 1 eV on Cr)", "program": "dft", "known_error": "On oxides and halides with a U in our tests, it told rightly whether a magnet has a net moment or is an antiferromagnet in 158 of 184, missed measured ordered moments by 0.3 μB on average, and gave an order to 10 of 11 that really have none. Its competing phases and elements may have used any of our builds. Put on one zero, their energies agreed within 0.13 meV per atom in nine of ten, but about one magnetic run in fifty ended in another state."}, "notes": ["The moments are spins alone, and a site's is that within a sphere whose radius is about 0.4 of its atom's shortest bond.", "In our tests on oxides, the gap in r²SCAN with a U missed measured ones by 0.5 eV on average, and was about as often too wide as too narrow."], "caution": "Some of these results are doubtful; see the notes after them.", "values": {"magnetic_order": "antiferromagnetic", "kind_of_order_is_decided_in_this_method": true, "net_moment_μB_per_formula_unit": 0.0, "site_moments_μB": {"Cr": [3.16, -3.16]}, "list_of_orders": [{"order": "the ground state's order (spins opposed in none of the Cr–Cr pairs at 4.72 Å, all at 4.95 Å and none at 5.95 Å)", "energy_meV_per_magnetic_atom": -0.9}, {"order": "spins opposed in none of the Cr–Cr pairs at 4.72 Å, all at 4.95 Å and all at 5.95 Å", "energy_meV_per_magnetic_atom": -0.8}, {"order": "spins opposed in all of the Cr–Cr pairs at 4.72 Å, none at 4.95 Å and none at 5.95 Å", "energy_meV_per_magnetic_atom": -0.7}, {"order": "spins opposed in all of the Cr–Cr pairs at 4.72 Å, none at 4.95 Å and all at 5.95 Å", "energy_meV_per_magnetic_atom": -0.7}, {"order": "parallel spins", "energy_meV_per_magnetic_atom": 0}]}, "structure": {"cell": {"a": 4.719, "b": 4.952, "c": 5.954, "alpha": 91.68, "beta": 110.49, "gamma": 117.64}, "sites": [["Ca", "1a", 0, 0, 0], ["Cr", "1g", 0, 0.5, 0.5], ["C", "2i", 0.5014, 0.7264, 0.2636], ["O", "2i", 0.2381, 0.4813, 0.2745], ["O", "2i", 0.234, 0.2949, 0.7341], ["O", "2i", 0.4998, 0.0205, 0.757]], "relaxed_in": "r²SCAN+U (U = 1 eV on Cr)", "starting_structure": "a calculated one from the Alexandria database"}, "ground_state": {"method": "r²SCAN+U", "program": "dft", "energy_above_hull_meV_per_atom": 74}, "notes_on_the_results": {"notes": ["By their coarse meshes of k-points, the list's energies can be several meV off.", "The lowest orders that were compared lie within 1 meV per magnetic atom of each other, so in this method the crystal would order only below about 10 K, if at all, unless other pairs of spins couple more strongly.", "Spins are parallel out to 4.72 Å, and opposed in all of the Cr–Cr pairs at 4.95 Å and in all at 5.01 Å. The spins form alternating (010) layers, 4.3 Å apart.", "This is the lowest state found from eight collinear starts. The list's distances and energies, per Cr, are from rougher runs with fewer k-points, on the structure relaxed from parallel spins. With the full k-points, and relaxed only where that promised a gain, this state lies 0.9 meV per Cr below parallel spins. Relaxing this order promised next to no gain, so its structure is the one to which the parallel start relaxed. The list leaves out further states, from 0.0 up.", "The electrons with a U may settle in several states, and this is the lowest that a search found in this cell."]}}